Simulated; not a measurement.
{"formula": "Cu2RhSeS2", "space_group": "C2/m", "property": "plasma frequency and Fermi velocity", "method": {"name": "r²SCAN", "program": "The DFT code and BoltzTraP2 26.3.1", "known_error": "In our tests on 28 metals, its plasma frequencies missed the measured ones by 13% in the median and were mostly too high, most of all in the magnets Fe and FeSn, at 1.7 and 2.6 times the measured."}, "notes": ["BoltzTraP2 interpolated the bands from 761 irreducible k-points. The sums over the Fermi surface are at 300 K, without spin–orbit coupling. The plasma frequency is Drude's, unscreened. All electrons are taken to have one mean free path λ, which isn't calculated. Correlations that make electrons heavier are left out."], "structure": {"cell": {"a": 17.841, "b": 3.628, "c": 6.683, "beta": 94.7}, "sites": [["Cu", "4i", 0.0318, 0, 0.1814], ["Cu", "4i", 0.2993, 0, 0.5405], ["Rh", "4i", 0.3436, 0, 0.9504], ["Se", "4i", 0.2455, 0, 0.2067], ["S", "4i", 0.0938, 0, 0.8817], ["S", "4i", 0.4183, 0, 0.6646]], "relaxed_in": "r²SCAN", "starting_structure": "a calculated one from the Open Quantum Materials Database"}, "values": {"plasma_frequency_eV": 1.76, "rms_fermi_velocity_1e5_m_per_s": 1.94, "resistivity_times_mean_free_path_1e-16_ohm_m2": 32.6, "lowest_plasma_frequency_eV": 0.84, "highest_plasma_frequency_eV": 2.66, "resistivity_times_mean_free_path_along_best_axis_1e-16_ohm_m2": 14.7, "resistivity_times_mean_free_path_along_worst_axis_1e-16_ohm_m2": 130}, "ground_state": {"method": "r²SCAN", "program": "dft", "energy_above_hull_meV_per_atom": 109, "magnetic_order": "none"}, "notes_on_the_results": {"notes": ["The plasma frequency is 2.66 eV along b, 1.24 at 5° from [10−1] and 0.84 at 25° from the normal to the ab plane, with a root mean square of 1.76. On their own k-mesh, these sums have 0.57 states per eV and atom at the Fermi level.", "The resistivity times λ is 14.7 × 10⁻¹⁶ Ω m² along b, 60.5 at 9° from [10−1] and 130 at 29° from the normal to the ab plane, with a harmonic mean of 32.6."]}, "run_times": {"this_property": ["r²SCAN single point with band energies, 5 runs (12 atoms, 225 k-points): from 8 s (bands at 104 k-points) to 61 s (bands at 320 k-points) on 16 vCPUs, summing to 2.4 min.", "BoltzTraP2, band interpolation and Boltzmann transport, 3 runs (12 atoms, 5 bands): from 3 s (104 irreducible k-points) to 4 s (761 irreducible k-points) on 4 vCPUs (AMD EPYC), summing to 10 s.", "Together these used 39 vCPU-minutes."]}}